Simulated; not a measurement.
{"formula": "CsTiF4", "space_group": "P4/nmm", "property": "surface energy and band edges", "of": {"face": "(1 0 0)", "terminations": ["CsF, with F at 1.70 Å beneath it as cut", "F, with TiF at 0.30 Å beneath it as cut"]}, "method": {"name": "r²SCAN+U (U = 1.4 eV on Ti) on a slab, with HSE06 for the band edges that are marked so", "program": "dft", "known_error": "Magnets with a gap are untested, and on ten faces of other crystals ionisation energies were on average 0.8 eV too low in r²SCAN and 0.4 eV off in HSE06, and up to 1.7 and 1.1 too low. No slab in those tests had a U."}, "notes": ["The slab was started in the crystal's magnetic order, and no other was tried at the face.", "The band edges are the crystal's own, and leave out the face's states in the gap, which either side may hold.", "The moments are sizes, for each element's outermost atoms, however deep those lie. Each is within a sphere whose radius is about 0.4 of its atom's shortest bond, so a change in that bond at the face changes the value by that alone.", "The cut breaks 19.3 Cs–F (3.00 to 3.45 Å) and 3.9 Ti–F (2.04 Å) bonds per nm², for the two new faces together.", "The slab's two sides differ, so its energy and stress are their means, and any pair of numbers is in the order of the terminations.", "In the slab's middle, the orbitals that have a U started from the crystal's own filling. Near its faces they went on from a thinner slab's, which had started from that too. The free atoms were slightly shaken. The outer ions' other fillings weren't searched, and one may lie lower.", "The slab is bare and stoichiometric. A learned potential (PET-OMat) chose its cut and starting positions, from which r²SCAN+U relaxed it, with its middle held. A reconstruction may have been missed.", "The remaining notes are on the crystal's structure and ground state.", "In our tests on five chlorides and bromides, the gap in r²SCAN with a U was up to 1.5 eV too narrow. We have tested no fluoride, whose gap may be several eV too narrow.", "r²SCAN+U can choose the wrong magnetic order, or give one to a crystal that really has none.", "A U can give moments to a compound with one d electron that really has none, as it does the metal SrVO₃, and VO₂, whose ions really pair."], "caution": "Some of these results are doubtful; see the notes after them.", "values": {"mean_surface_energy_J_per_m2": 0.49, "ionisation_energy_eV": [2.91, 5.16], "electron_affinity_eV": [0.66, 2.91], "ionisation_energy_hse06_eV": [3.59, 5.84], "electron_affinity_hse06_eV": [0.07, 2.32], "filled_surface_states_above_valence_top_eV": 0.15, "mean_tensile_surface_stress_averaged_over_directions_N_per_m": -0.3, "outer_atoms_move_out_from_slab_middle_A": [{"Cs": {"least": -0.34, "greatest": -0.13}, "F": -0.12}, {"F": 0.34}], "moment_within_spheres_of_topmost_atoms_μB": [{"Ti": 0.7}, {"Ti": 0.66}], "their_moment_within_spheres_in_the_crystal_μB": [{"Ti": 0.7}, {"Ti": 0.7}]}, "structure": {"origin_choice": 2, "cell": {"a": 7.994, "c": 6.478}, "sites": [["Cs", "2a", 0.75, 0.25, 0], ["Cs", "2c", 0.25, 0.25, 0.0618], ["Ti", "4e", 0, 0, 0.5], ["F", "8i", 0.25, 0.5047, 0.4389], ["F", "8j", 0.0369, 0.0369, 0.7848]], "relaxed_in": "r²SCAN+U (U = 1.4 eV on Ti)", "starting_structure": "a measured one from the Crystallography Open Database", "slab": {"atoms": 72, "thickness_A": 24.0, "surface_cell": {"a": 6.48, "b": 7.99, "gamma": 90.0}}}, "ground_state": {"method": "r²SCAN+U", "program": "dft", "energy_above_hull_meV_per_atom": 0, "magnetic_order": "antiferromagnetic"}, "notes_on_the_results": {"notes": ["In HSE06 the crystal and the slab may have their open shells in different states, so its band edges are less sure.", "Another cut of this face gives 0.48 J/m², as the mean of its two sides."]}, "run_times": {"this_property": ["The learned potential PET-OMat, first guess at the structure, which DFT may not use (24 atoms): 8 s on 4 vCPUs (AMD EPYC).", "The learned potential PET-OMat, screening and relaxations of candidate slabs, 4 runs: from 3.0 min (at most 96 atoms, 1 face) to 7.9 min (at most 96 atoms, 10 faces) on 16 vCPUs, summing to 21 min.", "r²SCAN+U relaxation in a fixed cell, 11 runs (spin-polarised): from 33 s (24 atoms, 36 k-points, 5 steps) to 9.5 min (96 atoms, 6 k-points, cell with vacuum, 9 steps) on 16 vCPUs, summing to 32 min.", "r²SCAN+U single point (24 atoms, 36 k-points, spin-polarised): 25 s on 4 vCPUs (AMD EPYC).", "r²SCAN+U single point, 15 runs (spin-polarised): from 14 s (24 atoms, 48 k-points) to 3.6 min (72 atoms, 12 k-points, cell with vacuum) on 16 vCPUs, summing to 21 min.", "r²SCAN+U single point with band energies, 3 runs (72 atoms, bands at 20 k-points, spin-polarised, cell with vacuum): from 3.3 min to 4.0 min (both of those: 12 k-points) on 16 vCPUs, summing to 11 min.", "r²SCAN+U single point with band energies (24 atoms, 16 k-points, bands at 1 k-point, spin-polarised): 20 s on 4 vCPUs (AMD EPYC).", "HSE06 single point (24 atoms, 16 k-points, spin-polarised): 30 s on 16 vCPUs (AMD EPYC).", "HSE06 single point, 3 runs (48 atoms, 4 k-points, spin-polarised, cell with vacuum): 51 to 61 min each on 16 vCPUs, summing to 2.7 h.", "Together these used 67 vCPU-hours.", "These runs were for 5 cuts of its faces together."]}}